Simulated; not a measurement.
{"material": "amorphous SiO₂/largely crystalline HfO₂ with an oxide layer of 75% Ag and 25% B", "family": "dipole layers between amorphous silica and largely crystalline hafnia", "design": {"dopant": "B", "codopant": "Ag", "share": 75}, "added_cations_1e14_per_cm2": {"Ag": 5.44, "B": 1.81}, "method": "Learned potentials made this structure. NEP89 quenched the two films, and PET-MAD relaxed them, and then, with every mass set to 25 u, melted the middle of the stack at 5000 K, held it at 3200 K for 4.5 ps, cooled it to 1400 K in 9 ps and then to 100 K, and relaxed it. r²SCAN at 500 eV (PAW, Γ point, dipole correction) then relaxed it for up to 12 steps, towards 0.12 eV/Å. Atoms tagged 0 stayed where the potentials put them, and those tagged 2 moved as one body. The undoped stacks' and crystalline oxides' values were calculated beforehand in the DFT code, with the same PAW files. A threshold shift is the vacuum step of a blank, which is the same stack with a layer of HfO₂, less this stack's.", "check_against_measurements": "This method missed its check: for six elements, differences between mean shifts were 0.32 V off, where 0.25 was allowed and predicting no change gives 0.44. That supports a large change's direction, and not its size. The other quantities are unchecked. No measured shift was compared for Ag. No measured shift was compared for B.", "limits": "There is no silicon channel, gate metal or fixed charge, and the layer was put at the interface by hand. The potentials have no explicit long-range electrostatics. PET-MAD's energies favour large dipoles more than r²SCAN's do, so it probably exaggerates differences between layers. The slab's free faces can set its gap. The melt's height is fixed by an assumed volume for each oxide, which the added thickness mostly repeats.", "note": "This is one small glass. Its step scatters from glass to glass by 0.6 to 1.2 V, depending on the layer, so only the mean of many is a prediction. A state's shares are as the DFT code divides it among the atoms, and another division would give other shares.", "zero_of_the_shifts": "The blank only adds HfO₂ to HfO₂, which should shift nothing, yet its vacuum step lies 0.26 ± 0.05 V from that of the stack with no layer, for an unknown cause. So the zero of these shifts is unsure by about that much, and those from the blank were mostly more negative than the measured ones.", "threshold_shift_of_all_cells_V": {"mean": -0.777, "standard_error": 0.094, "cells": 124, "mean_from_the_stack_with_no_layer": -0.51}, "r2SCAN": {"vacuum_step_hafnia_less_silica_eV": -1.91, "slab_gap_eV": 2.427, "highest_filled_state_shares": {"O": 0.39, "Si": 0.02, "Hf": 0.0, "Ag": 0.58, "B": 0.0}, "lowest_empty_state_shares": {"O": 0.41, "Si": 0.03, "Hf": 0.04, "Ag": 0.52, "B": 0.01}, "threshold_shift_V": 0.62, "largest_force_left_eV_per_angstrom": 0.193, "dopants": {"Ag": {"effective_coordination_number": 2.5, "oxygen_bond_angstrom": 2.219, "share_of_its_oxygens_on_Si": 0.42, "share_of_its_oxygens_on_Hf": 0.58}, "B": {"effective_coordination_number": 2.98, "oxygen_bond_angstrom": 1.364, "share_of_its_oxygens_on_Si": 0.5, "share_of_its_oxygens_on_Hf": 0.33}}, "Si_O_Si_bridges": 44, "oxygens_on_one_Si": 8, "O_O_bonds": 0}, "structure_from_the_learned_potentials": {"cell_angstrom": [10.5, 10.5, 29.0], "elements": "O Si O Si O O O Si Si Si Si O O O O O O O Si O O O O O O O O Si Si O O O Si Si Si Si O O O O O Si O Si Si O O Si O O O Si Si Si O O Si O O O O O O O O O O Si Si O O Si O O O Hf Hf O O O O Hf Hf O O Hf O O O Hf Hf O Hf O O O O O O Hf Hf Hf O Hf Hf O O O O O O O O O Hf Hf Hf O O O O Hf Hf O O O Hf O O Hf O Hf Hf O Hf O O O O Hf O O O O O Ag Ag O B O Ag Ag O Ag Ag O O B", "tags": "00011100100010000111001100100010110000110000111000011111110011111011111012211122112222122111112111222211121111111112222122222211112121212212222211111111111111", "positions_angstrom": [[5.39, 8.342, 6.068], [2.246, 3.444, 6.151], [2.34, 6.485, 8.136], [3.496, 8.732, 11.128], [8.956, 5.38, 10.817], [4.258, 7.09, 14.922], [1.194, 2.421, 5.434], [0.856, 8.887, 6.65], [7.76, 4.476, 10.28], [4.861, 2.137, 6.766], [2.404, 6.354, 6.506], [0.125, 1.775, 7.759], [9.627, 9.333, 10.609], [1.341, 10.381, 6.212], [5.27, 7.155, 8.383], [6.27, 3.005, 6.778], [5.158, 4.375, 8.626], [4.001, 3.887, 10.768], [1.941, 0.976, 11.235], [4.502, 6.051, 12.349], [3.773, 2.955, 5.859], [7.704, 4.504, 8.662], [8.9, 10.1, 13.152], [10.418, 6.836, 13.679], [3.962, 6.274, 6.138], [1.108, 8.76, 8.247], [2.533, 7.678, 10.382], [6.443, 4.4, 7.631], [5.823, 9.786, 6.681], [7.312, 9.922, 6.092], [7.534, 0.316, 10.522], [1.628, 7.661, 5.911], [5.072, 4.687, 11.745], [7.139, 1.734, 11.151], [0.986, 2.712, 8.739], [5.941, 8.342, 9.239], [6.418, 5.698, 6.639], [5.719, 9.681, 8.31], [2.775, 10.142, 10.791], [0.621, 8.822, 12.632], [4.353, 1.982, 8.317], [0.433, 1.247, 6.255], [5.031, 0.62, 6.208], [8.786, 10.09, 6.645], [10.072, 9.887, 12.067], [5.011, 8.594, 10.556], [3.441, 8.329, 12.713], [1.553, 7.498, 9.149], [9.752, 8.802, 6.382], [9.444, 0.815, 5.793], [1.853, 4.984, 5.816], [0.808, 5.528, 13.286], [10.492, 5.227, 10.351], [3.648, 6.879, 13.445], [0.39, 0.762, 11.774], [2.788, 1.569, 12.438], [7.497, 0.223, 13.774], [5.762, 2.176, 10.433], [0.121, 3.906, 9.386], [8.699, 10.322, 8.26], [7.509, 8.3, 9.577], [6.395, 5.059, 10.885], [5.668, 3.826, 12.968], [0.284, 6.629, 9.627], [1.756, 1.9, 9.906], [2.088, 3.343, 7.75], [0.844, 5.07, 11.72], [8.356, 9.696, 9.703], [4.716, 3.064, 9.52], [8.142, 2.965, 10.794], [7.352, 1.614, 12.788], [5.295, 6.881, 6.781], [8.66, 1.486, 18.453], [7.783, 0.547, 23.562], [7.455, 9.297, 21.749], [5.269, 5.708, 19.488], [4.388, 2.823, 16.405], [8.785, 9.352, 17.872], [10.224, 0.552, 23.511], [4.926, 9.303, 21.552], [3.339, 4.63, 16.536], [2.07, 4.283, 18.237], [1.093, 4.047, 22.038], [2.532, 4.045, 23.564], [4.974, 7.551, 23.511], [8.929, 5.797, 23.138], [8.936, 4.203, 19.466], [7.783, 4.047, 23.566], [2.206, 2.297, 21.75], [9.964, 2.547, 19.442], [4.06, 6.611, 16.824], [1.191, 8.501, 14.875], [7.578, 7.735, 18.215], [6.198, 0.433, 19.916], [2.533, 0.546, 23.564], [3.561, 2.843, 18.47], [0.994, 4.152, 19.954], [0.669, 0.615, 19.888], [7.455, 2.298, 21.75], [3.678, 5.796, 23.139], [3.678, 9.295, 23.137], [6.343, 4.048, 22.039], [8.788, 7.62, 19.775], [9.939, 5.916, 19.346], [7.483, 0.46, 17.287], [2.205, 9.297, 21.749], [3.467, 5.673, 18.876], [3.05, 1.242, 16.416], [6.24, 9.353, 17.746], [0.77, 5.682, 17.776], [4.144, 2.684, 14.408], [5.988, 3.911, 19.859], [0.206, 4.308, 14.192], [5.852, 1.805, 17.535], [5.127, 2.062, 19.445], [1.092, 0.547, 22.038], [8.929, 2.297, 23.139], [10.224, 4.052, 23.508], [10.178, 2.304, 21.554], [0.824, 7.58, 19.885], [7.784, 7.547, 23.563], [1.093, 7.547, 22.036], [8.928, 9.297, 23.138], [2.533, 7.545, 23.562], [10.177, 9.306, 21.552], [10.177, 5.806, 21.552], [4.889, 9.307, 19.271], [3.658, 0.411, 19.303], [1.087, 9.643, 17.837], [10.3, 9.218, 19.362], [2.205, 5.795, 21.749], [2.055, 0.818, 18.114], [6.343, 7.547, 22.038], [3.802, 8.21, 18.004], [6.342, 0.546, 22.037], [5.864, 6.31, 17.609], [7.456, 5.796, 21.752], [10.224, 7.552, 23.508], [6.076, 7.582, 19.869], [3.678, 2.296, 23.14], [4.928, 2.303, 21.555], [4.973, 4.051, 23.51], [4.974, 0.548, 23.51], [4.927, 5.806, 21.554], [8.739, 6.315, 17.577], [9.319, 2.886, 13.18], [4.504, 0.486, 13.112], [6.193, 9.865, 13.613], [0.573, 8.072, 13.782], [2.319, 5.961, 13.67], [2.424, 10.266, 14.968], [9.557, 5.276, 15.859], [5.938, 3.724, 15.377], [1.096, 7.523, 16.761], [1.822, 2.809, 13.912], [7.802, 0.653, 15.336], [0.901, 2.531, 17.934], [5.29, 3.444, 14.221]]}, "structure_after_r2SCAN": {"cell_angstrom": [10.5, 10.5, 29.0], "elements": "O Si O Si O O O Si Si Si Si O O O O O O O Si O O O O O O O O Si Si O O O Si Si Si Si O O O O O Si O Si Si O O Si O O O Si Si Si O O Si O O O O O O O O O O Si Si O O Si O O O Hf Hf O O O O Hf Hf O O Hf O O O Hf Hf O Hf O O O O O O Hf Hf Hf O Hf Hf O O O O O O O O O Hf Hf Hf O O O O Hf Hf O O O Hf O O Hf O Hf Hf O Hf O O O O Hf O O O O O Ag Ag O B O Ag Ag O Ag Ag O O B", "tags": "00011100100010000111001100100010110000110000111000011111110011111011111012211122112222122111112111222211121111111112222122222211112121212212222211111111111111", "positions_angstrom": [[5.39, 8.342, 6.068], [2.246, 3.444, 6.151], [2.34, 6.485, 8.136], [3.507, 8.719, 11.119], [8.956, 5.408, 10.81], [4.294, 7.066, 14.89], [1.194, 2.421, 5.434], [0.856, 8.887, 6.65], [7.753, 4.51, 10.279], [4.861, 2.137, 6.766], [2.404, 6.354, 6.506], [0.125, 1.775, 7.759], [9.673, 9.353, 10.534], [1.341, 10.381, 6.212], [5.27, 7.155, 8.383], [6.27, 3.005, 6.778], [5.158, 4.375, 8.626], [3.996, 3.884, 10.738], [2.004, 0.971, 11.22], [4.445, 6.002, 12.36], [3.773, 2.955, 5.859], [7.704, 4.504, 8.662], [8.91, 10.04, 13.051], [10.338, 6.818, 13.68], [3.962, 6.274, 6.138], [1.108, 8.76, 8.247], [2.537, 7.676, 10.378], [6.443, 4.4, 7.631], [5.823, 9.786, 6.681], [7.312, 9.922, 6.092], [7.56, 0.338, 10.521], [1.628, 7.661, 5.911], [5.072, 4.71, 11.67], [7.155, 1.755, 11.153], [0.986, 2.712, 8.739], [5.941, 8.342, 9.239], [6.418, 5.698, 6.639], [5.719, 9.681, 8.31], [2.837, 10.142, 10.765], [0.603, 8.713, 12.539], [4.353, 1.982, 8.317], [0.433, 1.247, 6.255], [5.031, 0.62, 6.208], [8.786, 10.09, 6.645], [10.119, 9.858, 12.002], [5.028, 8.571, 10.57], [3.447, 8.323, 12.708], [1.553, 7.498, 9.149], [9.752, 8.802, 6.382], [9.444, 0.815, 5.793], [1.853, 4.984, 5.816], [0.756, 5.531, 13.273], [10.489, 5.231, 10.345], [3.618, 6.868, 13.435], [0.487, 0.703, 11.788], [2.879, 1.565, 12.414], [7.586, 0.222, 13.752], [5.76, 2.164, 10.431], [0.121, 3.906, 9.386], [8.699, 10.322, 8.26], [7.506, 8.314, 9.586], [6.38, 5.152, 10.826], [5.782, 3.825, 12.83], [0.282, 6.628, 9.609], [1.775, 1.906, 9.905], [2.088, 3.343, 7.75], [0.856, 5.108, 11.708], [8.359, 9.707, 9.698], [4.728, 3.051, 9.51], [8.107, 3.013, 10.814], [7.315, 1.574, 12.78], [5.295, 6.881, 6.781], [8.973, 1.44, 18.37], [8.118, 0.497, 23.462], [7.79, 9.247, 21.649], [5.6, 5.657, 19.382], [4.628, 2.705, 16.282], [9.097, 9.307, 17.769], [10.558, 0.502, 23.412], [5.261, 9.254, 21.453], [3.676, 4.575, 16.486], [2.383, 4.214, 18.135], [1.427, 3.997, 21.938], [2.867, 3.996, 23.464], [5.308, 7.502, 23.411], [9.263, 5.747, 23.038], [9.293, 4.146, 19.402], [8.118, 3.997, 23.466], [2.54, 2.247, 21.65], [10.298, 2.482, 19.339], [4.295, 6.577, 16.792], [0.952, 8.623, 14.851], [7.895, 7.704, 18.124], [6.529, 0.398, 19.824], [2.868, 0.496, 23.464], [3.858, 2.753, 18.345], [1.344, 4.095, 19.86], [1.011, 0.562, 19.787], [7.79, 2.248, 21.651], [4.012, 5.746, 23.039], [4.013, 9.246, 23.038], [6.677, 3.999, 21.939], [9.122, 7.574, 19.673], [10.274, 5.868, 19.266], [7.783, 0.422, 17.204], [2.54, 9.247, 21.65], [3.791, 5.59, 18.82], [3.373, 1.115, 16.296], [6.545, 9.323, 17.674], [1.111, 5.648, 17.689], [4.135, 2.936, 14.333], [6.298, 3.864, 19.756], [0.171, 4.273, 14.127], [6.158, 1.762, 17.433], [5.442, 2.008, 19.335], [1.426, 0.497, 21.938], [9.264, 2.248, 23.04], [10.558, 4.003, 23.408], [10.512, 2.254, 21.454], [1.159, 7.534, 19.79], [8.118, 7.497, 23.463], [1.428, 7.497, 21.936], [9.263, 9.247, 23.038], [2.867, 7.496, 23.462], [10.512, 9.256, 21.452], [10.511, 5.756, 21.453], [5.209, 9.253, 19.202], [3.99, 0.362, 19.212], [1.409, 9.586, 17.735], [10.638, 9.164, 19.245], [2.54, 5.746, 21.649], [2.38, 0.75, 18.017], [6.677, 7.497, 21.938], [4.089, 8.145, 18.008], [6.677, 0.497, 21.937], [6.138, 6.274, 17.489], [7.79, 5.746, 21.652], [10.559, 7.502, 23.409], [6.422, 7.531, 19.773], [4.013, 2.246, 23.04], [5.262, 2.253, 21.455], [5.308, 4.001, 23.411], [5.308, 0.499, 23.41], [5.261, 5.756, 21.454], [9.015, 6.223, 17.534], [8.407, 3.376, 14.191], [4.557, 0.462, 13.199], [6.254, 9.882, 13.823], [0.464, 8.068, 13.737], [2.249, 6.026, 13.706], [2.317, 10.316, 14.839], [9.73, 5.157, 15.867], [6.256, 3.329, 15.11], [1.136, 7.408, 16.545], [1.783, 2.81, 13.782], [8.079, 0.701, 15.268], [1.219, 2.467, 17.821], [5.393, 3.372, 14.04]]}, "run_times": ["melt and quench of 2 cells with the learned potential PET-MAD, 64 runs (158 atoms): 3,214 to 6,331 s each on 4 vCPUs (AMD EPYC, Intel Xeon).", "r²SCAN relaxation, 126 runs (158 atoms): 135 to 856 s each on 16 vCPUs (AMD EPYC, Intel Xeon).", "HSE06 single point, 4 runs (158 atoms): 378 to 540 s each on 16 vCPUs (AMD EPYC)."]}